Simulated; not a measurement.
{"formula": "TlCuFeF6", "space_group": "C2", "property": "relaxed structure and formation energy", "method": {"name": "r²SCAN+U (U = 2.5 eV on Fe)", "program": "our DFT code", "known_error": "On oxides and halides with a U in our tests, it missed measured formation enthalpies by 0.03 eV per atom and volumes by 1% on average. Its competing phases and elements may have used any of our builds. Put on one zero, their energies agreed within 0.13 meV per atom in nine of ten, but about one magnetic run in fifty ended in another state."}, "notes": ["A learned potential took the relaxation's first steps, and DFT finished it. No distortion of lower symmetry was looked for, except any that an order of spins or orbitals brings, so the crystal may be unstable against one.", "The values with spin–orbit coupling rest on a further run, with no atom moved and the spins started along c. All the others leave it out. In our tests on six compounds, our DFT code and VASP differed by 0.01 eV per atom on average in the coupling's effect on the formation energy.", "The hull is built from a list of measured and predicted phases of these elements, in the same method. Most of those were relaxed by a learned potential and then loosely by DFT, which in a few left the potential's cell as it was.", "The energies of the metals with a U, and of O₂, F₂ and Cl₂, each have a shift that is fitted to measured formation enthalpies.", "In our tests on fluorides of Cr and Co, the method favoured the metal's higher valence by about 0.2 eV per metal atom, which bears on the energy above the hull.", "A label such as F1 counts that element's sites, in the structure's order.", "The formation energy is relative to hcp Tl, fcc Cu, Fe's fitted energy and F₂'s fitted energy.", "Our list of phases has no other structure of this formula, so none was compared.", "r²SCAN+U can choose the wrong magnetic order, or give one to a crystal that really has none."], "caution": "Some of these results are doubtful; see the notes after them.", "values": {"formation_energy_eV_per_atom": -2.211, "energy_above_hull_meV_per_atom": 38, "band_gap_eV": 1.49, "gap_is_direct": false, "least_direct_gap_eV": 1.53, "density_g_per_cm3": 4.91, "volume_Å3_per_atom": 16.46, "magnetic_order": "ferrimagnetic", "kind_of_order_is_decided_in_this_method": false, "net_moment_μB_per_formula_unit": 4.0, "formation_energy_with_spin_orbit_eV_per_atom": -2.188, "band_gap_with_spin_orbit_eV": 1.47, "dimensions_of_bonding": 3, "is_polar": true, "nearest_neighbours_Å": {"Fe–F": 1.89, "Cu–F": 1.92, "Tl–F": 2.72}, "neighbours": {"Tl": "6 F (2 at 2.72, 2 at 2.80 and 2 at 2.84 Å) [TlF₆ octahedron, angles 77 to 111°]", "Cu": "6 F (2 at 1.92, 2 at 1.93 and 2 at 2.30 Å) [CuF₆ octahedron, uneven bonds, angles 75 to 97°]", "Fe": "6 F (2 at 1.89, 2 at 1.97 and 2 at 1.99 Å) [FeF₆ octahedron, angles 76 to 103°]", "F1": "1 Cu at 1.92 Å, 1 Fe at 1.99 Å (Cu–F–Fe 102°) and 1 Tl at 2.80 Å", "F2": "1 Fe at 1.89 Å, 1 Cu at 2.30 Å (Fe–F–Cu 95°) and 1 Tl at 2.72 Å", "F3": "1 Cu at 1.93 Å, 1 Fe at 1.97 Å (Cu–F–Fe 106°) and 1 Tl at 2.84 Å"}, "shortest_distances_of_other_pairs_Å": {"Cu–Fe": 3.04}, "lowest_mixture_of_other_formulas": [{"formula": "TlFeF4", "space_group": "C2/c", "share_of_atoms": 0.667, "formation_energy_eV_per_atom": -2.45, "structure_is_by_analogy": true}, {"formula": "CuF2", "space_group": "P2_1/c", "share_of_atoms": 0.333, "formation_energy_eV_per_atom": -1.847, "structure_is_from": "the Materials Project"}], "energy_above_that_mixture_meV_per_atom": 38}, "structure": {"cell": {"a": 5.505, "b": 8.991, "c": 5.991, "beta": 92.11}, "sites": [["Tl", "2a", 0, 0, 0], ["Cu", "2b", 0, 0.326, 0.5], ["Fe", "2b", 0, 0.6642, 0.5], ["F", "4c", 0.1191, 0.4898, 0.6778], ["F", "4c", 0.1586, 0.7948, 0.7051], ["F", "4c", 0.1935, 0.1794, 0.6597]], "relaxed_in": "r²SCAN+U (U = 2.5 eV on Fe)", "before_relaxation": {"source": "a calculated one from the Alexandria database", "space_group": "C2", "cell": {"a": 5.614, "b": 9.164, "c": 5.915, "beta": 91.69}, "sites": [["Tl", "2a", 0, 0, 0], ["Cu", "2b", 0, 0.3272, 0.5], ["Fe", "2b", 0, 0.6635, 0.5], ["F", "4c", 0.1139, 0.4907, 0.6843], ["F", "4c", 0.1537, 0.7932, 0.71], ["F", "4c", 0.1927, 0.1799, 0.662]]}}, "notes_on_the_results": {"notes": ["Through its 6 F, Tl shares corners with 6 Cu and 6 Fe. Through its 6 F, Cu shares edges with 3 Fe, and corners with 6 Tl. Through its 6 F, Fe shares edges with 3 Cu, and corners with 6 Tl.", "The magnetic order is undecided, since the lowest states are too close to rank with confidence.", "Occupations of the d shells' natural orbitals, out of 1 for each spin, with U = 2.5 eV on Fe: Fe, majority 0.99 × 5 and minority 0.21, 0.20, 0.10, 0.07 × 2.", "The band gap is indirect, from a point near k = (0.21, 0.02, 0.49) to the zone-boundary point k = (0, 1, 0). Both edges of the gap belong to the majority spin. The least direct gap within one spin lies at a point near k = (0, 0.67, 0). Here k is in the reciprocal axes of the conventional cell.", "The crystal has moments on Cu, which has no U, and in our tests on such compounds the gap in r²SCAN+U was typically a third of HSE06's."]}, "run_times": {"relaxation_and_ground_state": ["The learned potential PET-OMat, first guess at the structure, which DFT may not use (9 atoms): 7 s on 4 vCPUs (AMD EPYC).", "Our DFT code, r²SCAN+U single point, 19 runs: from 5 s (9 atoms, 45 k-points, light settings) to 23 s (18 atoms, 24 k-points, spin-polarised, light settings) on 4 vCPUs, summing to 3.3 min.", "Our DFT code, r²SCAN+U single point, 2 runs (36 atoms, 16 k-points, spin-polarised, light settings): 15 to 17 s each on 16 vCPUs (Intel Xeon).", "Our DFT code, r²SCAN+U relaxation, 7 runs (spin-polarised): from 19 s (9 atoms, 60 k-points, 7 steps) to 33 s (9 atoms, 294 k-points, 2 steps) on 16 vCPUs (Intel Xeon), summing to 3.0 min.", "Our DFT code, r²SCAN+U single point with band energies, 2 runs (9 atoms, 294 k-points, spin-polarised): 27 s (bands at 29 k-points) and 46 s (bands at 139 k-points) on 16 vCPUs (Intel Xeon).", "Our DFT code, r²SCAN+U single point with band energies (9 atoms, 45 k-points, bands at 21 k-points, spin-polarised): 11 s on 4 vCPUs (AMD EPYC).", "Our DFT code, r²SCAN+U+SOC single point with band energies (9 atoms, 45 k-points, bands at 21 k-points): 17 s on 16 vCPUs (Intel Xeon).", "Together these used 96 vCPU-minutes."]}}